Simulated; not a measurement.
{"formula": "ScSeS", "space_group": "P-1", "property": "Seebeck coefficient against doping and temperature", "of": {"carriers": "electrons"}, "method": {"name": "Boltzmann equation at a constant relaxation time, on r²SCAN's bands with spin–orbit coupling", "program": "The DFT code and BoltzTraP2 26.3.1", "known_error": "In our only tests with gaps over 1 eV in r²SCAN, on three oxides and TiCoSb, whose gaps reach 2.2 eV, it fell short of all 14 measured coefficients, typically by a third."}, "notes": ["BoltzTraP2 interpolated the bands from 690 k-points that symmetry leaves distinct, and misses further points near the edges by about 1 meV.", "Each mass is that of one parabolic band with as many electrons and the same conductivity or Seebeck coefficient.", "While one sign of carrier conducts, the coefficient depends on how the relaxation time changes with energy, and not on its length. The second set of values has scattering in proportion to the density of states, which in doped crystals missed measurements by more, nearly always falling short, and sometimes had the wrong sign.", "The highest power factor is sought among the dopings of 10¹⁷ to 10²¹ per cm³ that give the coefficient the carriers' own sign, and leave the Fermi level within 0.5 eV of the gap.", "Doping only moves the Fermi level in the static crystal's bands, which is crude at 10²¹ per cm³. Phonon drag and polarons are left out, and whether the crystal can be so doped or so heated isn't calculated.", "The remaining notes are on the crystal's structure and ground state.", "The gap in r²SCAN is typically 20 to 30% too narrow, by our tests."], "caution": "Some of these results are doubtful; see the notes after them.", "structure": {"cell": {"a": 3.892, "b": 5.166, "c": 6.981, "alpha": 70.28, "beta": 77.33, "gamma": 87.69}, "sites": [["Sc", "2i", 0.2078, 0.1741, 0.1787], ["Se", "2i", 0.3939, 0.7741, 0.5253], ["S", "2i", 0.2039, 0.7188, 0.0767]], "relaxed_in": "r²SCAN", "starting_structure": "a calculated one from the Alexandria database"}, "values": {"net_doping_per_cm3": [1e+18, 1e+19, 1e+20, 1e+21], "seebeck_coefficient_microvolt_per_K": {"300 K": [-634, -437, -247, -72], "600 K": [-703, -505, -307, -108], "900 K": [-717, -531, -332, -130]}, "seebeck_coefficient_with_scattering_by_density_of_states_microvolt_per_K": {"300 K": [-549, -354, -181, -77], "600 K": [-673, -475, -283, -110], "900 K": [-689, -517, -320, -125]}, "seebeck_coefficient_by_axis_microvolt_per_K": {"best conducting": {"300 K": [-635, -438, -248, -73], "600 K": [-703, -505, -307, -107], "900 K": [-719, -530, -331, -127]}, "second": {"300 K": [-611, -414, -222, -47], "600 K": [-682, -484, -287, -122], "900 K": [-723, -551, -358, -202]}, "third": {"300 K": [-636, -439, -248, -71], "600 K": [-714, -516, -318, -111], "900 K": [-655, -562, -362, -159]}}, "conductivity_over_relaxation_time_1e18_per_ohm_m_s": {"300 K": [0.054, 0.54, 5.3, 47], "600 K": [0.048, 0.48, 4.7, 42], "900 K": [0.042, 0.42, 4.1, 37]}, "conductivity_over_relaxation_time_by_axis_1e18_per_ohm_m_s": {"best conducting": {"300 K": [0.15, 1.5, 15, 140], "600 K": [0.14, 1.4, 13, 120], "900 K": [0.12, 1.2, 12, 100]}, "second": {"300 K": [0.0057, 0.057, 0.54, 3.6], "600 K": [0.0042, 0.042, 0.4, 3.2], "900 K": [0.0036, 0.036, 0.35, 3.4]}, "third": {"300 K": [0.0035, 0.035, 0.35, 3.1], "600 K": [0.0032, 0.032, 0.32, 2.9], "900 K": [0.0034, 0.031, 0.31, 2.7]}}, "undoped_seebeck_coefficient_microvolt_per_K": {"900 K": 38}, "undoped_seebeck_coefficient_with_scattering_by_density_of_states_microvolt_per_K": {"900 K": 348}, "undoped_seebeck_coefficient_by_axis_microvolt_per_K": {"best conducting": {"900 K": -88}, "second": {"900 K": 723}, "third": {"900 K": 128}}, "undoped_conductivity_over_relaxation_time_1e18_per_ohm_m_s": {"900 K": 0.0069}, "undoped_conductivity_over_relaxation_time_by_axis_1e18_per_ohm_m_s": {"best conducting": {"900 K": 0.017}, "second": {"900 K": 0.003}, "third": {"900 K": 0.00063}}, "undoped_carriers_of_each_sign_per_cm3": {"900 K": 7.6e+16}, "fermi_level_above_the_conduction_band_bottom_eV": {"300 K": [-0.12, -0.06, 0.01, 0.12], "600 K": [-0.3, -0.18, -0.06, 0.11], "900 K": [-0.5, -0.32, -0.14, 0.08]}, "conductivity_mass_in_electron_masses": {"300 K": [0.53, 0.53, 0.53, 0.6], "600 K": [0.59, 0.59, 0.6, 0.67], "900 K": [0.67, 0.67, 0.68, 0.76]}, "seebeck_mass_in_electron_masses": {"300 K": [3.0, 3.0, 3.1, 2.5], "600 K": [2.5, 2.5, 2.5, 2.0], "900 K": [2.1, 2.1, 2.0, 1.7]}, "highest_power_factor_over_relaxation_time_1e10_W_per_m_K2_s": {"300 K": 41, "600 K": 64, "900 K": 73}, "doping_at_that_power_factor_per_cm3": {"300 K": 3e+20, "600 K": 4e+20, "900 K": 5e+20}, "seebeck_coefficient_at_that_power_factor_microvolt_per_K": {"300 K": -156, "600 K": -182, "900 K": -188}, "gap_of_these_bands_eV": 1.32}, "ground_state": {"method": "r²SCAN", "program": "dft", "energy_above_hull_meV_per_atom": 67, "magnetic_order": "none"}, "notes_on_the_results": {"notes": ["The undoped crystal's own electrons and holes change the coefficient by 10 μV/K or more up to 10¹⁸ per cm³ at 900 K, and the second set's often at heavier doping and lower temperature too. Those values hang on the gap, and on giving electrons and holes the same relaxation time. r²SCAN usually makes a gap too narrow. HSE06 gives these bands a gap of 1.94 eV.", "The bands have a gap of 1.32 eV, against a gap of 1.33 eV without spin–orbit coupling.", "Within 0.3 eV of their bottom, the conduction bands have minima at the zone-boundary point k = (0.5, 0.5, 0.5) (one valley) and at a point near k = (−0.08, 0.53, 0.17) (2 valleys, 0.04 eV higher). Here k is in the reciprocal axes of the conventional cell. Valleys with a barrier of under 15 meV between them count as one.", "The undoped values hang on the gap, and the coefficient above all on the assumption that electrons and holes have the same relaxation time. At 900 K they hold only for a perfect crystal, since a real one's defects can outnumber so few carriers. At 300 and 600 K the gap is too wide for the sums to give them.", "The values without an axis are for grains of all orientations side by side. In so low a symmetry the axes are the conductivity's principal ones, which are found anew at each doping and temperature. It can conduct under 5% as well along the second and along the third as it does at best, so the coefficient there is of little use, and a few carriers of the other sign can set it."]}, "run_times": {"this_property": ["r²SCAN+SOC single point with band energies, 3 runs (6 atoms, 72 k-points): from 13 s (bands at 162 k-points) to 21 s (bands at 303 k-points) on 16 vCPUs (AMD EPYC), summing to 47 s.", "BoltzTraP2, band interpolation and Boltzmann transport (6 atoms, 8 bands, 690 irreducible k-points): 16 s on 4 vCPUs (AMD EPYC).", "BoltzTraP2, band interpolation and search for valleys (6 atoms, 8 bands, 690 irreducible k-points): 12 s on 4 vCPUs (AMD EPYC).", "Together these used 14 vCPU-minutes."]}}